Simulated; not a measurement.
{"formula": "LaCeGeI2", "space_group": "P3m1", "property": "magnetic ground state among collinear orders", "method": {"name": "r²SCAN+rVV10", "program": "dft", "known_error": "On compounds of Ce, Yb and the actinides in our tests, it told rightly whether a magnet has a net moment or is an antiferromagnet in 29 of 41, and gave moments to 30 of 43 that have no magnetic order. Its competing phases and elements may have used any of our builds. Put on one zero, their energies agreed within 0.13 meV per atom in nine of ten, but about one magnetic run in fifty ended in another state."}, "notes": ["The moments are spins alone, and a site's is that within a sphere whose radius is about 0.4 of its atom's shortest bond.", "r²SCAN leaves the 4f electron of trivalent Ce at the Fermi level, which can make an insulator a metal. A partly filled 4f shell has several states in r²SCAN, and a calculation can end in one that is up to 0.1 eV per atom above the lowest.", "The ground state leaves out spin–orbit coupling, which may narrow or close its gap.", "Beside the open 4f shell of trivalent Ce, Eu or Yb, the gap in r²SCAN+rVV10 usually opens at the 4f levels, and was 4 to 8 times too narrow in our tests on five oxides.", "The moment on Ce is the spin alone, without the orbital moment, which opposes the spin and is usually larger."], "caution": "Some of these results are doubtful; see the notes after them.", "structure": {"cell": {"a": 4.441, "c": 10.849}, "sites": [["La", "1a", 0, 0, 0], ["Ce", "1b", "1/3", "2/3", 0.3074], ["Ge", "1c", "2/3", "1/3", 0.1557], ["I", "1a", 0, 0, 0.4941], ["I", "1b", "1/3", "2/3", 0.8084]], "relaxed_in": "r²SCAN+rVV10", "starting_structure": "a calculated one from the Open Quantum Materials Database"}, "values": {"magnetic_order": "antiferromagnetic", "kind_of_order_is_decided_in_this_method": false, "net_moment_μB_per_formula_unit": 0.0, "site_moments_μB": {"Ce": [1.02, -1.02]}, "list_of_orders": [{"order": "spins opposed in 1/3 of the Ce–Ce pairs at 4.44 Å and none at 10.85 Å", "energy_meV_per_magnetic_atom": -0.2}, {"order": "parallel spins", "energy_meV_per_magnetic_atom": 0}, {"order": "the ground state's order (spins opposed in 2/3 of the Ce–Ce pairs at 4.44 Å and none at 10.85 Å)", "energy_meV_per_magnetic_atom": 0.4}, {"order": "spins opposed in 2/3 of the Ce–Ce pairs at 4.44 Å and all at 10.85 Å", "energy_meV_per_magnetic_atom": 154}]}, "ground_state": {"method": "r²SCAN+rVV10", "program": "dft", "energy_above_hull_meV_per_atom": 2}, "notes_on_the_results": {"notes": ["By their coarse meshes of k-points, the list's energies can be several meV off.", "The magnetic order is undecided, since the states that were compared may fill their orbitals differently. The values are for the one that ends lowest. Spins are opposed in 2/3 of the Ce–Ce pairs at 4.44 Å. The spins form alternating (100) layers, 3.8 Å apart.", "This is the lowest state found from six collinear starts. The list's distances and energies, per Ce, are from rougher runs with fewer k-points, on the structure relaxed from parallel spins. With the full k-points, and relaxed only where that promised a gain, this state lies 85 meV per Ce below parallel spins. Relaxing this order promised next to no gain, so its structure is the one to which the parallel start relaxed. The order that is lowest in the list ends 0.5 meV per Ce above this one. The list leaves out further states, from +238 up.", "In our runs on such 4f spins, the parallel order and the best opposed one mostly lie within a few meV, so a difference this large probably comes from another filling of the 4f orbitals. So the order is in doubt.", "Its bands and formation energy have no values with spin–orbit coupling, since the further runs for that didn't find the crystal's gap again, even without the coupling.", "The sizes of their spin moments in μB with the coupling, and in brackets without it, are: Ce 1.00 (1.01)."]}}